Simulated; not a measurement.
{"formula": "Tl5BrCl5", "space_group": "C2/m", "property": "relaxed structure and formation energy", "method": {"name": "r²SCAN+rVV10", "program": "our DFT code"}, "notes": ["A learned potential took the relaxation's first steps, and DFT finished it. No distortion of lower symmetry was looked for, except any that an order of spins or orbitals brings, so the crystal may be unstable against one.", "The values with spin–orbit coupling rest on a further run, with no atom moved. All the others leave it out. In our tests on six compounds, our DFT code and VASP differed by 0.01 eV per atom on average in the coupling's effect on the formation energy.", "The hull is built from a list of measured and predicted phases of these elements, in the same method. Most of those were relaxed by a learned potential and then loosely by DFT, which in a few left the potential's cell as it was.", "Without spin–orbit coupling, which lowers free atoms of Tl, Pb, Bi and Po, the cohesive energy is too high.", "The states at the Fermi level are averaged over about 0.1 eV.", "A label such as Tl1 counts that element's sites, in the structure's order.", "The formation energy is relative to hcp Tl, solid Br₂ and Cl₂ molecules.", "Our list of phases has no other structure of this formula, so none was compared."], "values": {"formation_energy_eV_per_atom": -1.03, "energy_above_hull_meV_per_atom": 106, "cohesive_energy_eV_per_atom": 2.83, "band_gap_eV": 0.0, "states_at_fermi_level_per_eV_per_atom": 0.31, "unenhanced_sommerfeld_coefficient_mJ_per_K2_per_mol_of_atoms": 0.74, "density_g_per_cm3": 5.97, "volume_Å3_per_atom": 32.35, "magnetic_order": "none", "formation_energy_with_spin_orbit_eV_per_atom": -0.955, "band_gap_with_spin_orbit_eV": 0.0, "states_at_fermi_level_with_spin_orbit_per_eV_per_atom": 0.31, "dimensions_of_bonding": 3, "is_polar": false, "nearest_neighbours_Å": {"Tl–Cl": 2.94, "Tl–Br": 3.05}, "neighbours": {"Tl1": "4 Cl (2 at 2.94 and 2 at 2.99 Å) and 2 Br at 3.05 Å [TlCl₄Br₂ octahedron, angles 86 to 94°]", "Tl2": "5 Cl at 3.08 to 3.21 Å and 1 Br at 3.42 Å [TlCl₅Br octahedron, angles 78 to 100°]", "Tl3": "5 Cl at 2.97 to 3.17 Å and 1 Br at 3.22 Å [TlCl₅Br octahedron, angles 81 to 97°]", "Br": "6 Tl (2 at 3.05, 2 at 3.22 and 2 at 3.42 Å)", "Cl1": "4 Tl (2 at 2.97 and 2 at 3.08 Å)", "Cl2": "5 Tl at 2.94 to 3.16 Å", "Cl3": "5 Tl at 2.99 to 3.21 Å"}, "lowest_mixture_of_other_formulas": [{"formula": "Tl2Cl3", "space_group": "Pnma", "share_of_atoms": 0.455, "formation_energy_eV_per_atom": -1.147, "structure_is_from": "the Materials Project"}, {"formula": "TlCl", "space_group": "Pm-3m", "share_of_atoms": 0.364, "formation_energy_eV_per_atom": -1.214, "structure_is_from": "the Materials Project"}, {"formula": "TlBr", "space_group": "Pm-3m", "share_of_atoms": 0.182, "formation_energy_eV_per_atom": -0.954, "structure_is_from": "the Materials Project"}], "energy_above_that_mixture_meV_per_atom": 106}, "structure": {"cell": {"a": 13.395, "b": 6.093, "c": 9.185, "beta": 108.31}, "sites": [["Tl", "2a", 0, 0, 0], ["Tl", "4i", 0.3194, 0, 0.6411], ["Tl", "4i", 0.3368, 0, 0.1937], ["Br", "2b", 0, 0.5, 0], ["Cl", "2d", 0, 0.5, 0.5], ["Cl", "4i", 0.1453, 0, 0.3161], ["Cl", "4i", 0.1725, 0, 0.8583]], "relaxed_in": "r²SCAN+rVV10", "before_relaxation": {"source": "a calculated one from the Alexandria database", "space_group": "C2/m", "cell": {"a": 14.184, "b": 6.306, "c": 9.234, "beta": 109.08}, "sites": [["Tl", "2a", 0, 0, 0], ["Tl", "4i", 0.325, 0, 0.6494], ["Tl", "4i", 0.3424, 0, 0.1884], ["Br", "2b", 0, 0.5, 0], ["Cl", "2d", 0, 0.5, 0.5], ["Cl", "4i", 0.1704, 0, 0.3155], ["Cl", "4i", 0.1757, 0, 0.8569]]}}, "notes_on_the_results": {"notes": ["Through its 2 Br and 4 Cl, Tl1 shares edges with 10 Tl, and corners with 6 Tl (Tl–Br/Cl–Tl 168 to 180°). Through its 1 Br and 5 Cl, Tl2 shares edges with 9 Tl, and corners with 6 Tl (Tl–Cl/Br–Tl 161 to 180°). Through its 1 Br and 5 Cl, Tl3 shares edges with 10 Tl, and corners with 4 Tl (Tl–Cl/Br–Tl 163 to 180°).", "No moments survive from a start with parallel spins.", "Its Fermi level lies about 0.6 eV below a gap of about 2.2 eV, with 1 hole between them for every 11 atoms."], "on_the_method": {"known_error": "On compounds with a large volume per atom in our tests, it missed measured formation enthalpies by 0.06 eV per atom and volumes by 1.7% on average. Its competing phases and elements may have used any of our builds. Put on one zero, their energies agreed within 0.13 meV per atom in nine of ten, but about one magnetic run in fifty ended in another state."}}, "run_times": {"relaxation_and_ground_state": ["The learned potential PET-MAD, first guess at the structure, which DFT may not use (11 atoms): 17 s on 4 vCPUs (Intel Xeon).", "Our DFT code, r²SCAN+rVV10 single point, 2 runs (11 atoms): 12 s (72 k-points, light settings) and 23 s (30 k-points, spin-polarised) on 4 vCPUs (Intel Xeon).", "Our DFT code, r²SCAN+rVV10 single point (11 atoms, 72 k-points, spin-polarised, light settings): 4 s on 16 vCPUs (AMD EPYC).", "Our DFT code, r²SCAN+rVV10 relaxation, 2 runs (11 atoms): 25 s (288 k-points, 6 steps) and 34 s (108 k-points, 10 steps) on 16 vCPUs (Intel Xeon).", "Our DFT code, r²SCAN+rVV10 single point with band energies (11 atoms, 162 k-points, bands at 164 k-points): 13 s on 16 vCPUs (Intel Xeon).", "Our DFT code, r²SCAN+rVV10 single point with density of states (11 atoms, 75 k-points, 600-point k-mesh for the density of states): 11 s on 16 vCPUs (Intel Xeon).", "Our DFT code, r²SCAN+rVV10+SOC single point with density of states (11 atoms, 75 k-points, 600-point k-mesh for the density of states): 20 s on 16 vCPUs (AMD EPYC).", "Together these used 32 vCPU-minutes."]}}